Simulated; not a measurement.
{"formula": "Li8N2Te", "space_group": "I4_1md", "property": "refractive index and optical absorption", "method": {"name": "r²SCAN by independent particles, moved to HSE06's gap, without excitons, local fields, phonons or spin–orbit coupling", "program": "dft", "known_error": "In our tests on 54 crystals with direct gaps over 1.2 eV, it missed the refractive index measured below the gap by 3% on average, while Abbe numbers were about a quarter too high, and absorption near the edge was often only half the measured."}, "notes": ["If p, d or f levels of Te form a band edge, spin–orbit coupling mixes them, which can brighten a weak or forbidden transition, though not one that parity forbids.", "The onsets share the error of HSE06's gap. In our tests on 150 semiconductors to which it gave 1 to 4 eV, HSE06 missed the measured gap by 0.3 eV on average, and was up to about 1 eV too narrow in ionic ones.", "Coordinates of k are in the reciprocal axes of the conventional cell.", "The remaining notes are on the crystal's structure and ground state.", "The gap in r²SCAN is typically 20 to 30% too narrow, by our tests."], "caution": "Some of these results are doubtful; see the notes after them.", "values": {"refractive_index_at_long_wavelengths": 2.3, "electronic_permittivity": 5.27, "refractive_index_at_589_nm": 2.44, "birefringence_at_long_wavelengths": 0.001, "birefringence_at_589_nm": 0.005, "abbe_number": 12, "onset_of_direct_absorption_at_1_per_μm_eV": 3.56, "onset_above_band_gap_eV": 0.17, "onset_of_direct_absorption_at_10_per_μm_eV": 3.75, "direct_absorption_at_589_nm_per_μm": 0, "efficiency_of_an_ideal_solar_cell_0.5_μm_thick_by_direct_absorption_percent": 1.0}, "structure": {"cell": {"a": 7.167, "c": 10.191}, "sites": [["Li", "4a", 0, 0, 0], ["Li", "4a", 0, 0, 0.4178], ["Li", "8b", 0, 0.1542, 0.1845], ["Li", "16c", 0.1861, 0.2456, 0.5476], ["N", "8b", 0, 0.269, 0.3759], ["Te", "4a", 0, 0, 0.7296]], "relaxed_in": "r²SCAN", "starting_structure": "a calculated one from the Materials Project"}, "ground_state": {"method": "r²SCAN", "program": "dft", "energy_above_hull_meV_per_atom": 0, "magnetic_order": "none"}, "notes_on_the_results": {"notes": ["Every transition is moved up by 0.39 eV, which makes the least direct gap 3.49 eV, as in HSE06. The band gap in HSE06 is 3.39 eV, and without phonons nothing is absorbed between the two.", "The transition across r²SCAN's least direct gap, at the zone-boundary point k = (0.5, 0, 0.5), is forbidden or nearly so: its Kane energy 2|p|²/m is under 0.01 eV. The first transition at that point whose mean Kane energy is 1 eV or more lies 0.43 eV higher.", "The polarisations' onsets lie close together: their spread, from where one reaches 1 per μm to where all do, is 0.03 eV.", "Up to 10 eV, the mean ε₂, smoothed, has peaks of 11 at 4.7 eV and 7.2 at 6.3 eV.", "Spin–orbit coupling, which is left out, narrows the least direct gap by 0.07 eV, and may move the onsets by as much."]}, "run_times": {"this_property": ["HSE06 single point with band energies (22 atoms, 75 k-points, bands at 7 k-points): 38 s on 16 vCPUs (AMD EPYC).", "r²SCAN single point with independent-particle optics, 2 runs (22 atoms, 75 k-points): 12 s (1 k-point for the optics, 33 empty bands) and 2.0 min (60 empty bands) on 4 vCPUs (AMD EPYC).", "Together these used 19 vCPU-minutes."]}}